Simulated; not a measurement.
{"formula": "KC3O3", "space_group": "Fddd", "property": "relaxed structure and formation energy", "method": {"name": "r²SCAN", "program": "dft", "known_error": "On oxides and halides in our tests, it missed measured formation enthalpies by 0.07 eV per atom and volumes by 1% on average. Its competing phases and elements may have used one too. Put on one zero, their energies agreed within 0.13 meV per atom in nine of ten, but about one magnetic run in fifty ended in another state."}, "notes": ["A learned potential took the relaxation's first steps, and DFT finished it. No distortion of lower symmetry was looked for, except any that an order of spins or orbitals brings, so the crystal may be unstable against one.", "The hull is built from a list of measured and predicted phases of these elements, in the same method. Most of those were relaxed by a learned potential and then loosely by DFT, which in a few left the potential's cell as it was.", "A label such as C1 counts that element's sites, in the structure's order.", "The formation energy is relative to bcc K, graphite and O₂ molecules.", "Our list of phases has no other structure of this formula, so none was compared.", "The gap in r²SCAN is typically 20 to 30% too narrow, by our tests."], "values": {"formation_energy_eV_per_atom": -1.018, "energy_above_hull_meV_per_atom": 264, "cohesive_energy_eV_per_atom": 5.62, "band_gap_eV": 1.35, "gap_is_direct": false, "least_direct_gap_eV": 1.44, "density_g_per_cm3": 2.05, "volume_Å3_per_atom": 14.25, "magnetic_order": "none", "dimensions_of_bonding": 3, "is_polar": false, "nearest_neighbours_Å": {"C–O": 1.24, "K–O": 2.72}, "neighbours": {"K": "8 O at 2.72 to 3.01 Å", "C1": "1 O at 1.24 Å and 2 C at 1.48 Å", "C2": "1 O at 1.24 Å and 2 C at 1.48 Å", "O1": "1 C at 1.24 Å and 2 K at 2.72 Å", "O2": "1 C at 1.24 Å and 3 K (1 at 2.79, 1 at 2.81 and 1 at 3.01 Å)"}, "shortest_distances_of_other_pairs_Å": {"K–K": 3.58}, "lowest_mixture_of_other_formulas": [{"formula": "K2C2O5", "space_group": "P2_1", "share_of_atoms": 0.643, "formation_energy_eV_per_atom": -1.768, "structure_is_from": "our own calculations"}, {"formula": "C", "share_of_atoms": 0.25}, {"formula": "CO2", "space_group": "Pa-3", "share_of_atoms": 0.107, "formation_energy_eV_per_atom": -1.365, "structure_is_from": "the Materials Project"}], "energy_above_that_mixture_meV_per_atom": 264}, "measured": ["Measured at 100 K: a = 8.426 Å, b = 12.011 Å and c = 15.671 Å (Cowan and Howard, Acta Crystallographica E, 2004; COD 2203429). The relaxed volume is 0.7% larger. In the measured cell, the relaxed fractional coordinates put every atom within 0.02 Å of its measured place.", "Measured: volume 14.16 Å³/atom (100 K, diffraction)."], "structure": {"origin_choice": 2, "cell": {"a": 8.412, "b": 12.119, "c": 15.658}, "sites": [["K", "16f", 0.125, 0.2728, 0.125], ["C", "16g", 0.125, 0.125, 0.5305], ["C", "32h", 0.0267, 0.3699, 0.922], ["O", "16g", 0.125, 0.125, 0.4513], ["O", "32h", 0.0953, 0.3613, 0.2891]], "relaxed_in": "r²SCAN", "before_relaxation": {"source": "a measured one from the Crystallography Open Database", "space_group": "Fddd", "origin_choice": 2, "cell": {"a": 8.426, "b": 12.011, "c": 15.671}, "sites": [["K", "16f", 0.125, 0.274, 0.125], ["C", "16g", 0.125, 0.125, 0.5306], ["C", "32h", 0.0267, 0.3699, 0.9221], ["O", "16g", 0.125, 0.125, 0.4506], ["O", "32h", 0.0941, 0.3603, 0.2888]]}}, "notes_on_the_results": {"notes": ["The relaxed crystal is itself among the listed phases, and the Materials Project or the COD lists a sample in its space group.", "No moments survive from a start with parallel spins.", "The band gap is indirect, from a point near k = (0.47, 0, 0) to a point near k = (0, 0.69, 0). The least direct gap lies at a point near k = (0.51, 0, 0). Here k is in the reciprocal axes of the conventional cell."]}, "run_times": {"relaxation_and_ground_state": ["r²SCAN single point (28 atoms, 3×3×3 k-mesh, spin-polarised): 22 s on 4 vCPUs (AMD EPYC).", "r²SCAN single point (28 atoms, 5×5×5 k-mesh): 8 s on 16 vCPUs (AMD EPYC).", "r²SCAN relaxation (28 atoms, 3×3×3 k-mesh, 7 steps): 12 s on 16 vCPUs (AMD EPYC).", "r²SCAN single point with band energies, 3 runs (28 atoms, 3×3×3 k-mesh): from 9 s (bands at 30 k-points) to 10 s (bands at 24 k-points) on 16 vCPUs (AMD EPYC), summing to 29 s.", "Together these used 15 vCPU-minutes."]}}